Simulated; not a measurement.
{"formula": "Ag2CrBr6", "space_group": "P-1", "property": "band gap", "method": {"name": "HSE06, without phonons or spin–orbit coupling", "program": "dft", "known_error": "In our tests HSE06 and r²SCAN disagreed on which magnets are half-metals, as on Co₂MnSi and Co₂FeSi, and we have no test of one spin's gap against measurement."}, "notes": ["HSE06 exaggerates a metal's splitting of the spins, and can make a half-metal of one that really has no such gap, or no moments.", "The calculation keeps the crystal's symmetry, so it could miss a gap that needs orbitals or charges to order, or atoms to pair.", "The remaining notes are on the crystal's structure and ground state.", "r²SCAN+U+rVV10 can choose the wrong magnetic order, or give one to a crystal that really has none."], "caution": "The crystal's structure or ground state is in some doubt; see the notes after the results.", "structure": {"cell": {"a": 6.653, "b": 6.671, "c": 7.146, "alpha": 117.37, "beta": 90.73, "gamma": 117.46}, "sites": [["Ag", "2i", 0.3261, 0.6644, 0.9937], ["Cr", "1a", 0, 0, 0], ["Br", "2i", 0.1004, 0.8767, 0.2549], ["Br", "2i", 0.2157, 0.828, 0.7489], ["Br", "2i", 0.3753, 0.4567, 0.2309]], "relaxed_in": "r²SCAN+U+rVV10 (U = 1 eV on Cr)", "starting_structure": "a calculated one, made by putting other elements into a structure from the Materials Project or the Crystallography Open Database and relaxing it with the learned potential PET-OMat"}, "values": {"band_gap_eV": 0.0, "gap_of_one_spin_eV": 3.82, "sizes_of_the_largest_moments_within_atomic_spheres_μB": {"Cr": 2.94, "Ag": 0.15, "Br": 0.13}}, "ground_state": {"method": "r²SCAN+U+rVV10", "program": "dft", "energy_above_hull_meV_per_atom": 25, "band_gap_eV": 0.0, "magnetic_order": "ferromagnetic", "kind_of_order_is_decided_in_this_method": false}, "notes_on_the_results": {"notes": ["The bands touch, cross or nearly do, so any gap is under 0.05 eV.", "The band edges aren't followed once the gap has closed, so how far the bands overlap or have crossed is unknown.", "It is a half-metal in HSE06: the minority spin has a gap of 3.82 eV, with the Fermi level about 0.4 eV above the gap's lower edge.", "In r²SCAN+U+rVV10 it is a half-metal too.", "The remaining notes are on the crystal's structure and ground state.", "The crystal's relaxation began in space group R-3 with 9 atoms in the primitive cell, and didn't keep that symmetry.", "The magnetic order is undecided, since the lowest states are too close to rank with confidence.", "The crystal comes out as a metal with its U, which suits insulators: a U favours moments, and an order of charges or orbitals that would open a gap can be missed."]}, "run_times": {"this_property": ["HSE06 single point with band energies, 2 runs (9 atoms, 4×4×4 k-mesh, bands at 12 k-points, spin-polarised): 43 to 65 s each on 16 vCPUs (Intel Xeon).", "PBEsol+U single point, 6 runs (9 atoms, 12 k-points, spin-polarised): 8 to 10 s each on 4 vCPUs (Intel Xeon), summing to 56 s.", "PBEsol+U search for the lowest filling of the orbitals (9 atoms, 12 k-points, spin-polarised, light settings): 7 s on 4 vCPUs (Intel Xeon).", "Together these used 33 vCPU-minutes."]}}